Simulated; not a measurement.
{"formula": "Y4Al2O9", "space_group": "P2_1/c", "property": "point defect", "of": {"defect": "Si on Al's site", "site": ["Al", "4e", 0.217, 0.1798, 0.6277]}, "method": {"name": "HSE06 supercell at one k-point, with the atoms held where r²SCAN left them after a search in PBEsol, and corrected for its size", "program": "VASP 6.6.1, with our DFT code for the band gap and the permittivities, and pydefect 0.10.1 for the correction", "known_error": "Twenty donors' levels were 0.13 eV from measured ones on average, but the eight deeper than 0.1 eV were 0.3 off and the worst 1.2."}, "notes": ["Only the nearest neighbours are listed, so longer bonds may be left out.", "The remaining notes are on the crystal's structure and ground state.", "The gap in r²SCAN is typically 20 to 30% too narrow, by our tests."], "caution": "Some of these results are doubtful; see the notes after them.", "structure": {"cell": {"a": 7.373, "b": 10.47, "c": 11.136, "beta": 108.53}, "sites": [["Y", "4e", 0.0232, 0.0956, 0.3064], ["Y", "4e", 0.1624, 0.621, 0.5845], ["Y", "4e", 0.3394, 0.1272, 0.9382], ["Y", "4e", 0.476, 0.6098, 0.2146], ["Al", "4e", 0.217, 0.1798, 0.6277], ["Al", "4e", 0.3459, 0.6777, 0.886], ["O", "4e", 0.0738, 0.2349, 0.4807], ["O", "4e", 0.0777, 0.506, 0.3932], ["O", "4e", 0.2115, 0.0171, 0.653], ["O", "4e", 0.2107, 0.7366, 0.2526], ["O", "4e", 0.2309, 0.2387, 0.2687], ["O", "4e", 0.304, 0.5185, 0.8389], ["O", "4e", 0.3628, 0.731, 0.0378], ["O", "4e", 0.4334, 0.2391, 0.6163], ["O", "4e", 0.436, 0.5074, 0.608]], "relaxed_in": "r²SCAN", "starting_structure": "a measured one from the Crystallography Open Database"}, "values": {"host_band_gap_eV": 6.04, "stable_charges": null, "transition_levels": [{"charges": "+1/-1", "above_valence_band_eV": null, "below_conduction_band_eV": null}]}, "ground_state": {"method": "r²SCAN", "program": "our DFT code", "energy_above_hull_meV_per_atom": 20, "magnetic_order": "none"}, "notes_on_the_results": {"notes": ["Charges from +1 to −1 were calculated, in a supercell of 120 atoms whose images lie 11.2 Å apart. There, at one mean-value k-point, away from Γ, VASP relaxed 13 defect structures with PBEsol, and then, with r²SCAN, the best at each charge that the defect held. A relaxation stops, often at its first step in the second functional, once it is predicted to gain under 4 meV more in the first or 8 meV in the second, and that gain is counted. One that runs out of steps may have up to 50 meV left. The size correction (after Kumagai and Oba) uses a static permittivity of 11.9 to 15.7 by axis. Of two sites it is on the one that is lowest at a charge of +1, by 0.05 eV in PBEsol. Its other charges were started only there, and on another site its levels may differ.", "VASP then ran HSE06 on two of the defect's structures and on the perfect cell, with the atoms held. Those are the states that were stable in r²SCAN or might become so, and the hybrid hasn't tested any other charge. The valence-band top is the perfect cell's highest level, moved by r²SCAN's step from its k-point to the true top, and the gap of 6.0 eV is HSE06's by our DFT code.", "The study in r²SCAN has these doubts. At a charge of −1, but for the move of the conduction-band bottom to HSE06's, electrons are bound hardly more deeply than in the perfect crystal, if at all, and may lie on the host. So that charge isn't counted. Whether a charge more negative than +1 is stable isn't known, since that turns on an energy that this method can't give. The hybrid ran only on its structures, so a level beside a charge of −1 isn't settled here either.", "As the Fermi level rises through the gap, the defect's charge seems to go from +1 to −1. (+1/−1) isn't settled: at a charge of 0, the search for a trapped electron found only one that has at most a quarter of its orbital on any one atom, and whose depth this method can't give. Such a carrier can still be a small polaron that one atom shares with its neighbours. By r²SCAN or r²SCAN+rVV10, with the self-interaction taken out, most that we examined had over two thirds of their orbital on seven atoms. Whatever that state's energy, the charges +1 and −1 cross 5.46 eV above the valence-band top and 0.58 eV below the conduction-band bottom, so the donor level is at least that deep. The charge of −1 may not be stable at all, since the state at a charge of 0 may lie lower.", "Counting from the valence-band top, the study from r²SCAN's energies, in the same gap, has (+1/−1) unsettled at 5.43 eV. Not all of that study's levels are settled.", "At a charge of +1, it has 4 O at 1.63 Å, where Al had 4 O at 1.73 to 1.76 Å. At a charge of −1, it has 3 O at 1.68 to 1.71 Å, where Al had 4 O at 1.73 to 1.76 Å (of which 1 O is now 2.80 Å away), and lies 0.9 Å off the site.", "HSE06 often makes so wide a gap too narrow, by a few tenths of an eV or, in the widest, by over 2 eV, so levels may lie further from one edge or both than is given, and one just inside the true gap may be missed."]}, "run_times": {"this_property": ["Our DFT code, r²SCAN single point (60 atoms, 12 k-points): 19 s on 4 vCPUs (AMD EPYC 9R45).", "Our DFT code, HSE06 single point with band energies (60 atoms, 6 k-points, bands at 1 k-point): 3.1 min on 32 vCPUs (AMD EPYC).", "Our DFT code, r²SCAN single point with band energies (60 atoms, 24 k-points, bands at 4 k-points): 19 s on 16 vCPUs (AMD EPYC).", "Our DFT code, r²SCAN DFPT Γ-point phonons, permittivity and Born charges with their ground state (60 atoms, 12 k-points, further k-points of its own for the field's response): 4.7 min on 16 vCPUs (AMD EPYC).", "pydefect, finite-size charge corrections, 22 runs: 2 to 7 s each on 4 vCPUs, summing to 67 s.", "Its runs, timed or not, include those on the perfect crystal, and the semilocal search for the defect's structures."]}}